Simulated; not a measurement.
{"film": "amorphous Ga–Zn oxide (Ga:Zn = 1:1)", "defect": "none", "method": "Plane-wave PAW DFT in VASP 6.6.1, with the potentials In_d, Ga_d_GW, Zn, O and H, at 450 eV, in a periodic amorphous cell of about 72 metal atoms, made self-consistent at the one k-point (¼, ¼, ¼). Each run begins with a rough one in PBEsol, which in a charged cell gives a BRMIX warning, as it starts from neutral atoms. Every run is a single point at a structure that r²SCAN relaxed in our DFT code, in a cell that a learned potential had quenched. r²SCAN and LAK are meta-GGAs, and HSE06 is a screened hybrid. A quadrupole coupling, as NMR sees it, is C_Q = eQV_zz/h, where V_zz is the largest principal value in size of the electric field gradient at the nucleus, with the atoms at rest and no spin. η is that tensor's asymmetry, from 0 to 1, and near 1 the sign of C_Q means little. Q is 2.85783 for ²H, −25.58 for ¹⁷O, 772 for ¹¹⁵In, 107 for ⁷¹Ga and 122 for ⁶⁷Zn, in mb (Pyykkö, Mol. Phys. 116, 1328, 2018), the last good to 8%. The cores are frozen, so their polarisation is left out. Semicore r²SCAN frees the s and p shells under the metals' d shells, with their _sv_GW potentials at 520 eV. In, Ga and Zn count as bonded to O within 2.65, 2.35 and 2.5 Å, and to H within 2.45, 2.2 and 2.25, and H to O within 1.3.", "film's_making": "The film is modelled by 8 cubic, periodic and stoichiometric cells of 162 atoms, with no surface and no hydrogen of their own. A learned potential cooled each from a melt, at 10 K/ps from 1,900 to 700 K, at no pressure. r²SCAN relaxed the cells to zero pressure, though a cube keeps a shear stress of about 1 GPa, and aged them: it put a vacancy (neutral, and +2) or a proton at each O, or a hydride beside each metal atom, relaxed, undid that and relaxed again, and kept any form that was over 0.04 eV lower with no O–O or metal–metal bond. A wider search can still find lower ones. A sputtered or ALD film isn't made so, and its structure may differ.", "known_errors": "Against PySCF's r²SCAN with all electrons in 11 small molecules, the gradients at In, Ga and Zn were on average 10 to 12% too small with the usual potentials, and 2 to 4% with semicore ones, which free the next s and p shells. With either they were about 4% too small at O, and 3% too large at H. In four cells of amorphous InGaZnO₄, semicore potentials raised In's by 10%, Ga's by 9% and Zn's by 4%. No value here is corrected for that. In five defects' cells with the usual potentials, a cutoff of 600 eV or four k-points moved an element's in r²SCAN by under 1% on average. No larger cell was tried, and no second code has repeated a film.", "lab_check": "Against seven measured couplings of Zn, Ga and O in crystalline oxides and hydroxides, r²SCAN's median miss was 20%, which misses our bar of 15%, LAK's 20% and HSE06's 18%. r²SCAN's were 20 to 26% too small at three Ga, 43% at the one Zn, and up to 17% too large at three O. With semicore potentials, which we tried afterwards, its median miss was 18%. We found none at In or H, or in a film.", "series": "Quadrupole couplings: perfect cells of amorphous Ga–Zn oxide (Ga:Zn = 1:1)", "cell": {"name": "cell 8", "atoms": "Ga36 Zn36 O90", "side_Å": 12.65, "film's_density_g/cm³": 5.17}, "⁷¹Ga": {"columns": "the atom (and its neighbours), its shortest and longest bonds in Å, C_Q in MHz in r²SCAN, LAK, HSE06 and semicore r²SCAN, and η in r²SCAN", "rows": ["0 (4 O) 1.82 1.87 10.1 10.0 10.5 11.2 0.72", "1 (5 O) 1.83 2.33 20.7 20.9 21.3 22.8 0.83", "2 (4 O) 1.80 1.89 -16.9 -16.8 -17.6 -18.1 0.62", "3 (4 O) 1.86 1.90 13.6 13.6 14.1 14.9 0.89", "4 (4 O) 1.81 1.87 14.8 14.7 15.4 15.7 0.57", "5 (4 O) 1.84 1.86 8.4 8.4 8.5 9.4 0.37", "6 (4 O) 1.85 1.89 8.6 8.5 8.9 9.1 0.62", "7 (4 O) 1.78 1.89 -17.2 -17.3 -18.2 -19.0 0.53", "8 (5 O) 1.88 1.97 14.1 14.2 14.8 15.5 0.37", "9 (5 O) 1.89 2.07 7.3 7.2 7.6 8.0 0.15", "10 (4 O) 1.81 1.97 -20.3 -20.4 -21.1 -22.3 0.88", "11 (4 O) 1.83 1.88 -8.0 -8.1 -8.5 -8.7 0.80", "12 (4 O) 1.77 1.91 -17.3 -17.3 -18.1 -19.2 0.65", "13 (5 O) 1.85 2.05 9.5 9.7 9.8 9.5 0.10", "14 (4 O) 1.84 1.91 -21.7 -22.0 -22.6 -23.7 0.83", "15 (4 O) 1.80 1.91 17.8 17.8 18.6 19.6 0.47", "16 (5 O) 1.86 1.99 11.0 11.0 11.5 11.7 0.85", "17 (5 O) 1.83 2.08 -21.3 -21.5 -22.3 -22.8 0.68", "18 (4 O) 1.83 1.85 -8.2 -8.2 -8.4 -9.4 0.61", "19 (4 O) 1.81 1.87 9.2 9.2 9.4 10.3 0.69", "20 (4 O) 1.81 1.89 15.1 15.2 15.7 16.3 0.31", "21 (4 O) 1.80 1.95 -20.8 -20.8 -21.8 -22.6 0.51", "22 (4 O) 1.83 1.86 5.9 5.8 6.0 6.3 0.27", "23 (4 O) 1.81 1.87 10.2 10.2 10.5 11.3 0.12", "24 (4 O) 1.81 1.93 12.6 12.5 13.3 13.7 0.94", "25 (5 O) 1.85 1.99 14.1 14.1 14.5 14.7 0.82", "26 (4 O) 1.79 1.87 14.6 14.5 15.1 15.6 0.48", "27 (4 O) 1.83 1.90 13.6 13.6 14.0 14.8 0.90", "28 (4 O) 1.80 1.84 -7.7 -7.7 -8.1 -8.8 0.84", "29 (4 O) 1.82 1.89 18.5 18.7 19.2 20.3 0.88", "30 (4 O) 1.83 1.88 13.3 13.3 13.7 14.6 0.87", "31 (4 O) 1.82 1.85 -12.1 -12.2 -12.7 -13.5 0.91", "32 (4 O) 1.84 1.91 10.3 10.4 10.5 11.5 0.43", "33 (5 O) 1.81 2.15 16.7 16.8 17.4 18.3 0.28", "34 (4 O) 1.83 1.87 19.5 19.5 20.2 21.5 0.15", "35 (4 O) 1.80 1.90 21.0 21.0 21.9 22.6 0.46"], "mean_size_of_C_Q_MHz": {"all": {"r²SCAN": 13.9, "LAK": 14.0, "HSE06": 14.5, "semicore r²SCAN": 15.2}, "the 28 with 4 O": {"r²SCAN": 13.8, "LAK": 13.8, "HSE06": 14.4, "semicore r²SCAN": 15.1}, "the 8 with 5 O": {"r²SCAN": 14.3, "LAK": 14.4, "HSE06": 14.9, "semicore r²SCAN": 15.4}}}, "⁶⁷Zn": {"columns": "the atom (and its neighbours), its shortest and longest bonds in Å, C_Q in MHz in r²SCAN, LAK, HSE06 and semicore r²SCAN, and η in r²SCAN", "rows": ["36 (4 O) 1.88 2.10 -27.1 -27.4 -28.4 -29.2 0.56", "37 (4 O) 1.92 1.98 13.9 14.2 14.2 14.2 0.52", "38 (4 O) 1.88 2.06 28.5 28.9 -29.3 28.7 0.95", "39 (4 O) 1.91 1.98 12.0 12.0 12.1 13.4 0.82", "40 (4 O) 1.93 2.03 21.9 22.3 22.3 22.4 0.70", "41 (4 O) 1.90 2.04 20.9 21.2 -21.4 22.0 0.96", "42 (4 O) 1.96 2.12 -17.8 -18.2 -18.5 -18.4 0.85", "43 (4 O) 1.94 2.05 19.0 19.3 19.4 19.6 0.87", "44 (5 O) 1.94 2.16 19.5 19.9 19.8 19.8 0.55", "45 (4 O) 1.91 2.22 25.9 26.5 26.4 27.3 0.69", "46 (4 O) 1.93 2.07 15.4 15.5 15.6 15.4 0.64", "47 (5 O) 1.94 2.38 12.2 12.3 12.5 13.3 0.87", "48 (4 O) 1.89 2.00 -17.8 -17.9 -18.5 -17.4 0.14", "49 (4 O) 1.90 2.04 -22.0 -22.2 -22.8 -22.9 0.85", "50 (4 O) 1.93 2.00 16.7 16.9 16.9 18.2 0.81", "51 (5 O) 1.96 2.21 -23.8 -24.3 -24.5 -24.5 0.67", "52 (4 O) 1.91 2.04 21.5 21.7 21.7 22.0 0.29", "53 (5 O) 2.02 2.18 15.1 15.3 15.0 16.2 0.29", "54 (4 O) 1.88 2.07 25.4 25.6 25.7 25.9 0.43", "55 (5 O) 1.89 2.47 -18.2 -18.3 -18.9 -19.1 0.95", "56 (5 O) 1.86 2.35 -31.9 -32.3 -33.4 -32.6 0.84", "57 (4 O) 1.94 2.01 -8.3 -8.4 -8.6 -8.6 0.87", "58 (4 O) 1.89 2.06 15.6 15.8 15.9 16.5 0.28", "59 (4 O) 1.97 2.12 19.2 19.4 19.5 19.7 0.91", "60 (4 O) 1.91 2.08 -21.0 -21.2 -21.8 -21.1 0.78", "61 (4 O) 1.91 2.08 24.6 25.1 25.0 25.7 0.71", "62 (4 O) 1.88 2.20 31.0 31.7 31.6 31.9 0.48", "63 (4 O) 1.90 2.06 24.9 25.3 25.3 25.0 0.23", "64 (5 O) 1.86 2.26 25.1 25.5 25.8 25.1 0.92", "65 (4 O) 1.88 2.12 -25.8 -26.0 -27.2 -26.5 0.83", "66 (4 O) 1.90 2.10 23.0 23.3 23.6 23.2 0.46", "67 (4 O) 1.94 2.01 -13.7 -14.0 -14.4 -14.8 0.52", "68 (4 O) 1.94 2.17 22.1 22.5 22.5 23.1 0.31", "69 (4 O) 1.85 2.41 41.2 41.9 41.7 42.5 0.72", "70 (4 O) 1.91 2.14 28.6 29.0 29.0 29.4 0.57", "71 (4 O) 1.94 2.02 -13.0 -13.2 -13.5 -13.8 0.66"], "mean_size_of_C_Q_MHz": {"all": {"r²SCAN": 21.2, "LAK": 21.5, "HSE06": 21.7, "semicore r²SCAN": 21.9}, "the 29 with 4 O": {"r²SCAN": 21.3, "LAK": 21.6, "HSE06": 21.8, "semicore r²SCAN": 22.0}, "the 7 with 5 O": {"r²SCAN": 20.8, "LAK": 21.1, "HSE06": 21.4, "semicore r²SCAN": 21.5}}}, "¹⁷O": {"columns": "the atom (and its neighbours), its shortest and longest bonds in Å, C_Q in MHz in r²SCAN, LAK, HSE06 and semicore r²SCAN, and η in r²SCAN", "rows": ["72 (Ga3) 1.86 1.89 5.43 5.03 5.67 5.44 0.34", "73 (Ga2Zn) 1.84 2.03 5.46 5.11 5.65 5.47 0.48", "74 (Ga2Zn) 1.85 2.00 5.33 5.01 5.51 5.33 0.74", "75 (Ga2Zn) 1.81 1.95 5.75 5.31 5.95 5.77 0.06", "76 (Ga3) 1.86 2.03 5.03 4.72 5.21 5.05 0.93", "77 (GaZn3) 1.90 2.12 -1.46 -1.33 -1.51 -1.46 0.53", "78 (Ga2Zn) 1.82 1.97 5.69 5.29 5.89 5.70 0.57", "79 (GaZn2) 1.82 1.97 5.25 4.89 5.45 5.24 0.32", "80 (Ga2Zn2) 1.87 2.10 -1.96 -1.78 -2.12 -1.97 0.81", "81 (Ga2Zn2) 1.91 2.13 -3.45 -3.38 -3.56 -3.48 0.62", "82 (Ga2Zn) 1.85 1.96 5.12 4.78 5.32 5.13 0.22", "83 (GaZn3) 1.85 2.12 2.55 -2.55 2.57 2.54 0.97", "84 (Ga2Zn2) 1.83 2.47 4.87 4.65 4.99 4.88 0.62", "85 (Ga2Zn) 1.82 1.99 3.66 -3.44 3.80 3.67 0.98", "86 (Ga2Zn) 1.87 2.01 -3.03 -2.89 -3.15 -3.04 0.88", "87 (Ga2Zn) 1.83 1.95 5.64 5.28 5.80 5.65 0.49", "88 (GaZn3) 1.84 2.26 3.16 2.96 3.28 3.16 0.81", "89 (GaZn3) 1.86 2.01 2.42 2.35 2.50 2.41 0.90", "90 (GaZn2) 1.90 1.91 4.34 4.00 4.52 4.34 0.65", "91 (GaZn3) 1.84 2.10 -3.14 -3.04 -3.24 -3.16 0.34", "92 (Ga2Zn) 1.83 2.01 5.14 4.91 5.26 5.15 0.57", "93 (Ga2Zn) 1.81 1.97 4.88 4.50 5.09 4.90 0.68", "94 (Ga2Zn2) 1.85 2.32 4.67 4.48 4.76 4.67 0.58", "95 (Ga2Zn) 1.81 1.89 5.44 5.04 5.63 5.45 0.36", "96 (GaZn2) 1.80 1.97 4.85 4.51 5.02 4.85 0.51", "97 (Zn3) 1.88 1.94 5.70 5.47 5.80 5.70 0.31", "98 (GaZn3) 1.91 2.02 -2.50 -2.34 -2.62 -2.51 0.72", "99 (Ga2) 1.77 1.78 -6.27 -5.78 -6.56 -6.30 0.41", "100 (GaZn3) 1.84 2.20 -3.34 -3.11 -3.52 -3.36 0.92", "101 (Ga2Zn) 1.85 1.95 6.38 5.94 6.56 6.39 0.34", "102 (Ga3) 1.83 2.08 4.47 4.07 4.72 4.49 0.42", "103 (GaZn2) 1.84 1.94 4.10 3.81 4.25 4.10 0.45", "104 (Ga2Zn2) 1.83 2.35 -2.74 -2.61 -2.87 -2.75 0.66", "105 (GaZn2) 1.79 1.89 4.41 4.02 4.63 4.41 0.32", "106 (Ga2Zn) 1.86 2.02 4.61 4.35 4.77 4.62 0.77", "107 (Zn4) 1.94 2.06 2.14 2.04 2.20 2.14 0.11", "108 (Ga2Zn2) 1.92 2.09 3.16 2.97 3.30 3.16 0.52", "109 (Ga2Zn) 1.83 1.96 4.70 4.26 4.95 4.71 0.91", "110 (Ga3Zn) 1.90 2.33 -2.93 -2.78 -3.00 -2.94 0.65", "111 (Ga2Zn) 1.83 1.94 5.25 4.94 5.40 5.26 0.37", "112 (Ga2Zn2) 1.84 2.41 4.59 4.32 4.70 4.60 0.62", "113 (GaZn3) 1.89 2.02 -2.62 -2.55 -2.69 -2.63 0.48", "114 (GaZn3) 1.85 2.16 2.75 2.57 2.88 2.77 0.38", "115 (Ga3) 1.83 1.92 5.15 4.82 5.33 5.17 0.05", "116 (GaZn3) 1.94 2.15 2.42 2.30 2.47 2.42 0.65", "117 (GaZn3) 1.87 2.12 2.43 2.29 2.50 2.43 0.66", "118 (Ga2Zn2) 1.89 2.22 2.90 2.77 2.99 2.92 0.84", "119 (Ga2Zn) 1.80 1.96 3.77 3.40 3.96 3.79 0.71", "120 (GaZn2) 1.82 2.00 5.49 5.20 5.67 5.50 0.33", "121 (Ga2Zn2) 1.91 2.25 3.72 3.50 3.86 3.73 0.52", "122 (GaZn2) 1.86 1.96 5.15 4.84 5.33 5.16 0.28", "123 (Ga2Zn) 1.84 2.01 4.76 4.37 4.99 4.77 0.51", "124 (Ga2Zn) 1.83 1.90 -3.48 -3.20 -3.64 -3.49 0.97", "125 (Ga2Zn) 1.81 1.94 4.29 3.91 4.53 4.31 0.46", "126 (GaZn3) 1.91 2.17 -2.87 -2.83 -2.93 -2.86 0.69", "127 (GaZn3) 1.85 2.07 2.55 2.33 2.66 2.55 0.39", "128 (Ga2Zn) 1.83 1.90 5.88 5.47 6.08 5.90 0.14", "129 (Ga2Zn2) 1.87 2.21 -2.08 1.99 -2.22 -2.10 0.96", "130 (Ga2) 1.82 1.83 -4.85 -4.57 -5.06 -4.88 0.95", "131 (Ga2Zn) 1.83 1.91 4.37 4.01 4.58 4.39 0.46", "132 (Ga2Zn) 1.84 1.92 5.74 5.30 5.94 5.76 0.71", "133 (GaZn3) 1.93 2.16 4.40 4.12 4.55 4.40 0.51", "134 (Ga3Zn) 1.89 2.15 -3.03 -2.90 -3.12 -3.05 0.81", "135 (Ga2Zn) 1.80 1.94 5.22 4.80 5.42 5.24 0.33", "136 (Ga2Zn) 1.81 1.93 5.86 5.47 6.02 5.87 0.23", "137 (GaZn3) 1.85 2.38 2.30 2.22 2.36 2.31 0.90", "138 (Ga2Zn) 1.87 1.95 5.69 5.30 5.89 5.70 0.59", "139 (Ga2Zn) 1.86 1.97 5.38 5.13 5.47 5.38 0.74", "140 (Zn4) 1.90 2.18 3.07 2.86 3.15 3.07 0.58", "141 (Ga3) 1.89 1.94 6.25 5.89 6.44 6.26 0.60", "142 (Ga2Zn) 1.84 2.01 -5.16 -4.85 -5.38 -5.18 0.94", "143 (GaZn2) 1.86 1.94 3.43 3.03 3.68 3.44 0.32", "144 (GaZn2) 1.81 1.94 3.69 3.47 3.84 3.71 0.92", "145 (Ga2Zn) 1.85 1.95 4.91 4.54 5.10 4.92 0.54", "146 (GaZn3) 1.87 2.08 -1.90 -1.77 -2.02 -1.91 0.87", "147 (GaZn3) 1.85 2.08 -3.24 -3.12 -3.33 -3.25 0.42", "148 (GaZn2) 1.80 1.91 5.04 4.59 5.25 5.05 0.10", "149 (Ga2Zn2) 1.84 2.06 -3.08 -2.96 -3.20 -3.09 0.23", "150 (GaZn2) 1.80 1.94 4.08 3.76 4.28 4.09 0.46", "151 (GaZn3) 1.86 2.04 -2.87 -2.76 -2.97 -2.88 0.51", "152 (Ga2Zn) 1.84 1.94 5.47 5.14 5.66 5.48 0.28", "153 (Ga2Zn) 1.85 1.98 3.84 3.53 4.02 3.86 0.76", "154 (Ga2Zn) 1.82 1.94 5.54 5.20 5.71 5.54 0.83", "155 (Ga2Zn2) 1.91 2.01 1.93 1.84 2.02 1.94 0.95", "156 (Ga3) 1.83 1.98 4.57 4.20 4.78 4.58 0.28", "157 (Ga2Zn) 1.81 1.92 5.32 4.88 5.52 5.33 0.40", "158 (GaZn2) 1.81 1.91 4.88 4.60 5.04 4.89 0.28", "159 (GaZn3) 1.82 2.06 -3.24 -3.06 -3.36 -3.26 0.26", "160 (Ga2Zn) 1.84 1.98 5.75 5.41 5.92 5.76 0.47", "161 (Ga3) 1.88 1.97 6.35 5.95 6.59 6.37 0.39"], "mean_size_of_C_Q_MHz": {"all": {"r²SCAN": 4.2, "LAK": 3.93, "HSE06": 4.35, "semicore r²SCAN": 4.21}, "the 53 with 3 metals": {"r²SCAN": 4.98, "LAK": 4.64, "HSE06": 5.17, "semicore r²SCAN": 4.99}, "the 35 with 4 metals": {"r²SCAN": 2.93, "LAK": 2.78, "HSE06": 3.03, "semicore r²SCAN": 2.93}}}, "run_times": ["r²SCAN ground state, with core levels and field gradients, in VASP (162 atoms): 551 s on 16 vCPUs (AMD EPYC).", "LAK ground state, with core levels and field gradients, in VASP (162 atoms): 419 s on 16 vCPUs (Intel Xeon).", "HSE06 ground state, with core levels and field gradients, in VASP (162 atoms): 3,380 s on 16 vCPUs (AMD EPYC).", "semicore r²SCAN ground state, with core levels and field gradients, in VASP (162 atoms): 3,205 s on 16 vCPUs (AMD EPYC)."]}